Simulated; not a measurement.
{"formula": "CaAgP", "space_group": "P-62m", "property": "band gap", "method": {"name": "HSE06, without phonons or spin–orbit coupling, but for the values that name the coupling", "program": "dft", "known_error": "In our tests on 80 compounds of Cu or Ag, HSE06 missed the measured gap by 0.35 eV on average, and was usually too narrow."}, "notes": ["The change that spin–orbit coupling makes to the gap is from HSE06 made self-consistent with it."], "caution": "Some of these results are doubtful; see the notes after them.", "values": {"band_gap_eV": 0.15, "gap_type": "direct", "valence_top_at": "Γ", "conduction_bottom_at": "Γ", "least_direct_gap_eV": 0.15, "band_gap_with_spin_orbit_eV": 0.15, "least_direct_gap_with_spin_orbit_eV": 0.15}, "structure": {"cell": {"a": 7.031, "c": 4.184}, "sites": [["Ca", "3f", 0.4119, 0, 0], ["Ag", "3g", 0.7482, 0, 0.5], ["P", "1a", 0, 0, 0], ["P", "2d", "1/3", "2/3", 0.5]], "relaxed_in": "r²SCAN", "starting_structure": "a measured one from the Crystallography Open Database"}, "ground_state": {"method": "r²SCAN", "program": "dft", "energy_above_hull_meV_per_atom": 0, "band_gap_eV": 0.0, "magnetic_order": "none"}, "notes_on_the_results": {"notes": ["In so narrow a gap the coupling may have inverted the bands, which this calculation doesn't check.", "The remaining notes are on the crystal's structure and ground state.", "The ground state's bands, in r²SCAN, touch or overlap only slightly, and that functional can close a real gap."]}, "run_times": {"this_property": ["HSE06 single point with band energies, 3 runs (9 atoms, 112 k-points): from 21 s (bands at 1 k-point) to 66 s (bands at 3 k-points) on 16 vCPUs (AMD EPYC), summing to 2.0 min.", "r²SCAN+SOC single point with band energies (9 atoms, 96 k-points, with a search for the band edges): 78 s on 16 vCPUs (AMD EPYC).", "HSE06+SOC single point with band energies, 3 runs (9 atoms, 112 k-points): from 2.0 min (bands at 3 k-points) to 3.3 min (bands at 1 k-point) on 32 vCPUs, summing to 7.8 min.", "Together these used 5.1 vCPU-hours."]}}